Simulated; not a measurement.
{"formula": "RbErCdBr6", "space_group": "P-31c", "property": "effective masses", "method": {"name": "r²SCAN+rVV10 without spin–orbit coupling or phonons, as the bare bands' conductivity masses, averaged over each edge's carriers at 300 K", "program": "Our DFT code and BoltzTraP2 26.3.1"}, "notes": ["A carrier's mass is the harmonic mean over directions.", "The distance to the next band is the least at one k-point, among the states within 0.1 eV of the edge.", "Real 4f levels, which are left out, can lie within the gap, and then take the place of a band edge.", "Spin–orbit coupling splits a degenerate valence top, and can make the holes' density-of-states mass lighter.", "The remaining notes are on the crystal's structure and ground state.", "Er is calculated as trivalent, with its 4f electrons held in the core, so their moment and levels are left out. Its PAW file is pslibrary's, regenerated with an added f projector that was set by agreement with VASP.", "The gap in r²SCAN+rVV10 is usually too narrow, but the 4f levels that are left out, above all Pr's and Tb's, can really lie inside a wide gap, and make the real one narrower still."], "caution": "Some of these results are doubtful; see the notes after them.", "values": {"electron_mass_mₑ": 0.83, "electron_masses_by_direction_mₑ": {"in the ab plane": 0.6, "along c": 3.6}, "electron_density_of_states_mass_mₑ": 0.9, "effective_density_of_conduction_states_at_300_K_per_cm3": 2.1e+19, "conduction_bottom_at": "Γ", "distance_to_the_next_conduction_band_eV": 0.0, "hole_mass_mₑ": 6.6, "hole_masses_by_direction_mₑ": {"in the ab plane": 4.7, "along c": 29}, "hole_density_of_states_mass_mₑ": 9.2, "effective_density_of_valence_states_at_300_K_per_cm3": 7e+20, "valence_top_at": "Γ", "distance_to_the_next_valence_band_eV": 0.0}, "structure": {"cell": {"a": 7.17, "c": 14.541}, "sites": [["Rb", "2b", 0, 0, 0], ["Er", "2c", "1/3", "2/3", 0.25], ["Cd", "2d", "2/3", "1/3", 0.25], ["Br", "12i", 0.001, 0.3755, 0.1391]], "relaxed_in": "r²SCAN+rVV10", "starting_structure": "a calculated one from the Alexandria database"}, "ground_state": {"method": "r²SCAN+rVV10", "program": "our DFT code", "energy_above_hull_meV_per_atom": 26, "magnetic_order_without_4f_moments": "none"}, "notes_on_the_results": {"notes": ["Two bands meet at the valence top, to within 5 meV."], "on_the_method": {"known_error": "We have no test on bands as narrow as its holes', whose masses depend strongly on the functional, and whose real carriers often hop as small polarons."}}, "run_times": {"this_property": ["Our DFT code, r²SCAN+rVV10 single point with band energies, 5 runs (18 atoms, 32 k-points): from 12 s (bands at 17 k-points) to 53 s (bands at 320 k-points) on 16 vCPUs (Intel Xeon), summing to 2.6 min.", "BoltzTraP2, band interpolation and Boltzmann transport (18 atoms, 16 bands, 128 irreducible k-points): 4 s on 4 vCPUs (AMD EPYC).", "Together these used 42 vCPU-minutes."]}}